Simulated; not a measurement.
{"what": "The least recoil energy that knocks GeCl off a surface, as in sputtering and in the ion step of plasma atomic layer etching", "surface": "Ge(100)-(2×1), with one Cl on each dimer atom", "kick": "It's given to the group GeCl, led by its Ge, 50° from the outward normal, towards one azimuth that was drawn at random from those with no atom straight ahead. All its atoms get the same velocity, whereas a real collision usually hits one. Of a recoil of the Ge alone, only 67% would be the motion of the group as a whole, so its threshold could be quite different.", "series": "Other records change the material, its ending, the modifier, its coverage, the kicked atoms or the angle.", "method": "Born–Oppenheimer molecular dynamics in plane-wave PAW DFT, with r²SCAN in VASP, a cutoff of 400 eV and no dipole correction. It has a shifted 2×2 mesh, Gaussian smearing of 0.08 eV, whose free energy it follows, and the PAW files Cl, Ge and H.", "search": "The kicked atoms are given one common velocity, and the rest start still, at 0 K. Velocity Verlet moves them on VASP's forces, with no thermostat and a time step that keeps each move under about 0.1 Å. As bonds stretch, the electrons are solved again from spin-polarised starts, and a lower state is taken. A trial near the threshold then goes back to about where that state became the lower. The energy that it still gains is added to the outward motion of the kicked atoms and their ligands. A trial ends once the leading atom has turned back, or has come clear, with whatever it carries, by 2.5 Å more than the covalent radii's sum and at least 4 Å, or by 0.8 Å less once it's over the whole slab and pulled by under 0.2 eV/Å. One that does neither in 1.6 ps or 700 steps, or that nears the slab's next image, counts as not leaving. One that is clear counts as leaving if it has energy to spare. That is its kinetic energy along the normal, less the binding that remains and the numerical drift of the total energy, of which a hot molecule, or one with atoms that weren't kicked, is charged only its rise's share. The binding comes from the slab and the fragment calculated apart, each neutral and as it stands. Kicks are tried until one that takes it off and one that doesn't lie within 6%. That assumes that a stronger kick never does less, which can fail where the atom runs into others or can take them with it. Where that seemed likely, a weaker kick was tried too.", "limits": "This is one site and one direction, and counts only the first flight. What leaves is taken to be neutral, and the electrons stay in their lowest state that was found. Their total spin is free to change, which a real flight may be too quick for, and would then cost more. There are no vibrations, which would spread the threshold, and no spin–orbit coupling, which would lower it for a heavy open-shell atom. It isn't the ion energy at which sputtering begins, since an ion passes on only part of its energy, and that has to be turned outwards.", "check_against_measurements": "Three thresholds in r²SCAN were checked against electron-beam damage. A threshold's largest part is the energy to free an atom, which was checked by 24 elements' cohesive energies, without zero-point or spin–orbit terms. In r²SCAN those are a mean of 0.36 eV (6%) off, and the differences between elements 0.51 eV (25%), of which 94% have the right sign. The three thresholds meet the marks that were set beforehand, but those differences miss theirs, of 20%, so a comparison between elemental solids is rough. Ge's own cohesive energy is 3.89 eV, 0.8% over its sublimation enthalpy at 298 K (CODATA, 1989). Its bonds to other elements weren't checked.", "slab": "Cl₈Ge₅₆H₁₆, over 128 Å². The slab was cut from the bulk crystal, with 7 atomic layers and an H-capped back. The lowest 2 layers and their H are held. Its lattice is r²SCAN+rVV10's, from our DFT code. Its free atoms were relaxed in r²SCAN in VASP, to a largest force of 0.03 eV/Å.", "threshold_in_r²SCAN": {"eV": 9.98, "between_eV": [9.858, 10.4], "found": "where the spare energy vanishes, by interpolation", "the_Ge_leaves_just_above_it_as": "GeCl", "ratio_to_the_frozen_removal_energy": 2.07, "note": "After a kick of 9.858 eV, GeCl comes clear, but too slowly along the normal to get away. It then still has 2.8 eV of sideways motion, and wasn't followed further, so it might bounce off, and a kick under this threshold remove it in the end."}, "the_kicked_atoms": {"about": "In r²SCAN, before the kick. Bonds are judged by distance, up to 1.25 times the covalent radii's sum, but none is counted between a compound's cations, and only one for an H on a non-metal. Bader's charges scatter by about 0.1 e between like atoms, and divide a bond between the host's own atoms unreliably.", "kicked_mass_Da": 108.1, "depth_of_the_Ge_under_the_highest_atom_Å": 2.03, "bonds_to_the_rest_Å": {"Ge–Ge": [2.45, 2.45, 2.52]}, "bonds_within_the_group_Å": {"Ge–Cl": [2.16]}, "in_the_way": "Going straight, a kicked Ge would pass 2.34 Å from Cl 73. They're 4.54 Å apart at rest, and their covalent radii sum to 2.22.", "Bader_charges_e": {"the_kicked_Ge": 0.48, "the_whole_group": -0.01, "mean_of_the_atoms_that_hold_it": {"Ge": 0.15}}, "the_slab's_gap_on_these_k_points_eV": 1.35}, "frozen_removal_energy": {"about": "The energy to take the kicked atoms far away with every atom frozen, theirs and the slab's, as single points on the r²SCAN structure. The slab and the free atoms are each neutral, and each the lowest that a few starting spins led to. The other methods start from r²SCAN's electronic states, and only rVV10 has long-range dispersion. Nothing relaxes, so it's more than a desorption energy.", "eV": {"r²SCAN": 4.82, "r²SCAN+rVV10": 5.09, "PBEsol": 4.69, "RPBE": 3.73, "HSE06": 4.87}, "the_methods": "agree that it costs energy", "spread_eV": 1.37, "spread_%_of_r²SCAN's": 28.3, "moments_in_r²SCAN_μB": {"free GeCl": 1, "the slab that is left": 0.99}}, "trials_in_r²SCAN": [{"kick_eV": 9.858, "outcome": "GeCl comes clear, but would fall back", "after_fs": 342, "steps_calculated": 118, "highest_rise_of_the_group's_centre_Å": 5.73, "kinetic_energy_along_the_normal_eV": 0.36, "binding_that_remains_eV": 0.4, "spare_eV": -0.06, "gained_by_changes_of_spin_state_eV": 0.02, "drift_of_the_total_energy_%_of_the_kick": 0.3}, {"kick_eV": 10.4, "outcome": "GeCl leaves", "after_fs": 315, "steps_calculated": 116, "highest_rise_of_the_group's_centre_Å": 5.8, "kinetic_energy_along_the_normal_eV": 0.57, "binding_that_remains_eV": 0.37, "spare_eV": 0.19, "gained_by_changes_of_spin_state_eV": 0.02, "drift_of_the_total_energy_%_of_the_kick": 0.2}, {"kick_eV": 10.97, "outcome": "GeCl leaves", "after_fs": 285, "steps_calculated": 112, "highest_rise_of_the_group's_centre_Å": 5.72, "kinetic_energy_along_the_normal_eV": 0.8, "binding_that_remains_eV": 0.4, "spare_eV": 0.38, "gained_by_changes_of_spin_state_eV": 0.02, "drift_of_the_total_energy_%_of_the_kick": 0.3}], "the_slowest_flight_that_left": {"about": "In r²SCAN, after the kick of 10.4 eV. The rise, the kinetic energy and the pull are along the normal, for the centre of mass of the kicked atoms with any ligands that hung on them, less any that have broken away. Their moment is that within the PAW spheres, which hold only part of it.", "columns": ["fs", "rise_Å", "kinetic_energy_eV", "the_cell's_potential_energy_eV", "pull_back_eV_per_Å", "moment_μB"], "rows": [[19.91, 0.54, 3.75, 1.7, 1.72, 0.0], [40.08, 1.03, 2.97, 3.5, 0.68, 0.22], [61.48, 1.52, 2.91, 3.88, -0.17, 0.16], [84.84, 2.05, 3.0, 3.78, -0.09, 0.1], [106.15, 2.55, 2.97, 3.73, 0.19, 0.01], [126.77, 3.02, 2.83, 3.86, 0.4, 0.0], [148.96, 3.5, 2.52, 4.19, 0.9, 0.0], [174.03, 4.0, 1.95, 4.73, 1.32, 0.0], [203.47, 4.5, 1.27, 5.29, 1.35, 0.0], [243.37, 5.02, 0.75, 4.89, 0.51, 0.22], [288.73, 5.52, 0.62, 5.34, 0.18, 0.29]], "hardest_pull_eV_per_Å": 1.94, "at_a_rise_of_Å": 0.76, "as_GeCl_comes_clear": {"angle_from_the_normal_deg": 67, "kinetic_energy_of_its_sideways_motion_eV": 3.19, "kinetic_energy_of_its_rotation_and_vibration_eV": 0.07, "kinetic_energy_of_the_slab_eV": 0.8, "largest_move_of_an_atom_of_the_slab_Å": 0.82}}, "tests_of_the_method": {"The frozen removal energy in r²SCAN on a Γ-centred 3×3 mesh": {"eV": 4.83, "difference_eV": 0.01, "difference_%": 0.1}}, "structure": {"about": "In Å, with atoms counted from 0.", "cell": [[11.313, 0.0, 0.0], [0.0, 11.313, 0.0], [0.0, 0.0, 25.3]], "symbols": ["Ge", "Ge", "Ge", "Ge", "Ge", "Ge", "Ge", "Ge", "Ge", "Ge", "Ge", "Ge", "Ge", "Ge", "Ge", "Ge", "Ge", "Ge", "Ge", "Ge", "Ge", "Ge", "Ge", "Ge", "Ge", "Ge", "Ge", "Ge", "Ge", "Ge", "Ge", "Ge", "Ge", "Ge", "Ge", "Ge", "Ge", "Ge", "Ge", "Ge", "Ge", "Ge", "Ge", "Ge", "Ge", "Ge", "Ge", "Ge", "Ge", "Ge", "Ge", "Ge", "Ge", "Ge", "Ge", "Ge", "H", "H", "H", "H", "H", "H", "H", "H", "H", "H", "H", "H", "H", "H", "H", "H", "Cl", "Cl", "Cl", "Cl", "Cl", "Cl", "Cl", "Cl"], "positions": [[8.485, 5.657, 2.937], [0.0, 8.485, 2.937], [8.485, 0.0, 2.937], [0.0, 2.828, 2.937], [2.828, 5.657, 2.937], [5.657, 8.485, 2.937], [2.828, 0.0, 2.937], [5.657, 2.828, 2.937], [9.899, 4.243, 4.351], [1.414, 7.071, 4.351], [9.899, 9.899, 4.351], [1.414, 1.414, 4.351], [4.243, 4.243, 4.351], [7.071, 7.071, 4.351], [4.243, 9.899, 4.351], [7.071, 1.414, 4.351], [0.019, 5.638, 5.757], [2.848, 8.466, 5.757], [11.294, 0.02, 5.757], [2.808, 2.848, 5.758], [5.637, 5.676, 5.758], [8.465, 8.505, 5.758], [5.676, 11.294, 5.757], [8.504, 2.809, 5.757], [1.414, 4.243, 7.243], [4.242, 7.071, 7.243], [1.414, 9.9, 7.092], [4.242, 1.414, 7.093], [7.071, 4.243, 7.093], [9.899, 7.071, 7.093], [7.07, 9.9, 7.243], [9.899, 1.414, 7.243], [2.828, 5.657, 8.697], [5.656, 8.485, 8.697], [2.829, 0.0, 8.468], [5.657, 2.828, 8.468], [8.485, 5.656, 8.468], [0.0, 8.485, 8.468], [8.485, 0.001, 8.697], [0.0, 2.828, 8.697], [4.305, 4.181, 10.011], [7.133, 7.009, 10.01], [4.179, 9.961, 10.012], [7.008, 1.476, 10.012], [9.836, 4.304, 10.012], [1.352, 7.133, 10.012], [9.961, 9.838, 10.011], [1.477, 1.352, 10.011], [6.18, 5.135, 11.261], [9.009, 7.962, 11.26], [5.133, 0.523, 11.262], [7.96, 3.352, 11.263], [10.79, 6.179, 11.26], [2.304, 9.008, 11.263], [0.523, 10.791, 11.261], [3.351, 2.306, 11.262], [7.637, 4.809, 2.005], [9.333, 6.505, 2.005], [0.848, 9.333, 2.005], [10.465, 7.637, 2.005], [7.639, 10.467, 2.0], [9.331, 0.846, 2.0], [10.467, 1.982, 2.0], [0.846, 3.674, 2.0], [1.982, 4.81, 2.0], [3.674, 6.503, 2.0], [4.81, 7.639, 2.0], [6.503, 9.331, 2.0], [1.98, 10.465, 2.005], [3.676, 0.848, 2.005], [4.809, 1.98, 2.005], [6.505, 3.676, 2.005], [5.656, 5.659, 13.287], [8.486, 8.482, 13.288], [5.655, 0.003, 13.29], [8.482, 2.834, 13.291], [11.312, 5.66, 13.289], [2.824, 8.49, 13.292], [-0.001, 0.001, 13.288], [2.828, 2.826, 13.289]], "held_atoms": [0, 1, 2, 3, 4, 5, 6, 7, 8, 9, 10, 11, 12, 13, 14, 15, 56, 57, 58, 59, 60, 61, 62, 63, 64, 65, 66, 67, 68, 69, 70, 71], "kicked_atoms": [48, 72], "direction_of_the_kick": [0.013, 0.766, 0.643], "moves_of_over_0.2_Å_by_the_end_of_the_trial_at_10.4_eV": {"Ge 32": [-0.03, 0.22, 0.06], "Ge 35": [0.17, 0.11, 0.16], "Ge 40": [0.32, 0.48, -0.02], "Ge 41": [-0.4, -0.34, 0.08], "Ge 43": [0.25, 0.15, 0.2], "Ge 44": [-0.13, 0.01, 0.2], "Ge 46": [-0.15, -0.12, 0.27], "Ge 47": [0.11, 0.18, 0.19], "Ge 48": [-0.02, 7.45, 5.95], "Ge 49": [-0.43, -0.17, 0.02], "Ge 50": [0.16, 0.11, 0.11], "Ge 51": [-0.02, 0.08, 0.71], "Ge 52": [-0.21, 0.16, 0.13], "Ge 55": [0.29, 0.29, 0.17], "Cl 72": [1.5, 8.13, 5.48], "Cl 73": [-0.62, -0.01, 0.4], "Cl 74": [-0.18, 0.09, 0.21], "Cl 75": [0.54, -0.57, 0.24], "Cl 77": [0.23, -0.07, -0.08], "Cl 78": [0.21, -0.21, 0.13], "Cl 79": [0.14, 0.04, 0.2]}}, "run_times": ["r²SCAN relaxation in VASP (80 atoms): 347 s on 32 vCPUs (Intel Xeon).", "single point in VASP (r²SCAN), 7 runs (78 to 80 atoms): 89 to 627 s each on 32 vCPUs (AMD EPYC, Intel Xeon).", "single points of a free atom or molecule in VASP, in several spin states (r²SCAN), 4 runs (2 atoms): 58 to 96 s each on 16 vCPUs (AMD EPYC, Intel Xeon).", "a leg of a r²SCAN trajectory in VASP, 13 runs (80 atoms): 1,793 to 5,150 s each on 32 vCPUs (AMD EPYC, Intel Xeon).", "single points in VASP (r²SCAN, r²SCAN+rVV10, PBEsol, RPBE), 2 runs (78 to 80 atoms): 145 to 848 s each on 32 vCPUs (AMD EPYC, Intel Xeon).", "single points of a free atom or molecule in VASP, in several spin states (r²SCAN, r²SCAN+rVV10, PBEsol, RPBE) (2 atoms): 133 s on 16 vCPUs (Intel Xeon).", "r²SCAN single point in VASP, with Bader's charges by critic2 (80 atoms): 142 s on 32 vCPUs (AMD EPYC).", "single points in VASP (r²SCAN, HSE06), 2 runs (78 to 80 atoms): 995 to 3,456 s each on 32 vCPUs (AMD EPYC).", "single points of a free atom or molecule in VASP, in several spin states (r²SCAN, HSE06) (2 atoms): 87 s on 16 vCPUs (Intel Xeon)."]}